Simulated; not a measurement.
{"formula": "La2CoGaC", "space_group": "P4/mmm", "property": "altermagnetism and spin splitting", "method": {"name": "r²SCAN", "program": "dft", "known_error": "Its classing of a given order agreed with a second analysis for all 137 antiferromagnets in our tests, so it is as sure as the calculated order and structure."}, "notes": ["The remaining notes are on the crystal's structure and ground state.", "r²SCAN puts the magnetic metals Cr, Fe and Co too low in energy beside many of their compounds, so one that has been made can seem unstable, most of all where that element is among its competing phases.", "r²SCAN can give a metal moments that are too large, or that the real one lacks, and can choose the wrong order."], "values": {"is_altermagnet": false, "largest_spin_moment_within_a_sphere_μB": 1.38}, "structure": {"cell": {"a": 5.416, "c": 3.653}, "sites": [["La", "2e", 0, 0.5, 0.5], ["Co", "1a", 0, 0, 0], ["Ga", "1c", 0.5, 0.5, 0], ["C", "1b", 0, 0, 0.5]], "relaxed_in": "r²SCAN", "starting_structure": "a calculated one from the Alexandria database"}, "ground_state": {"method": "r²SCAN", "program": "dft", "energy_above_hull_meV_per_atom": 66, "magnetic_order": "antiferromagnetic"}, "notes_on_the_results": {"notes": ["In the calculated order, spins are opposed in all of the Co–Co pairs at 3.65 Å. The real crystal's pattern can be another.", "It isn't an altermagnet, since a translation takes one spin's atoms to the other's, which makes the two spins' bands the same at every k-point. None of the orders that were searched is one."]}}